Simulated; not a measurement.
{"formula": "RaPaO2N", "space_group": "P4/mmm", "property": "band gap", "method": {"name": "HSE06, without phonons or spin–orbit coupling, but for the values that name the coupling", "program": "dft", "known_error": "In our three tests on gaps that end in an empty f level, HSE06 without spin–orbit coupling lay 0 to 1.1 eV above the measured optical gap."}, "notes": ["The change that spin–orbit coupling makes to the gap is from HSE06 made self-consistent with it.", "The remaining notes are on the crystal's structure and ground state.", "Nearly all the compounds of Ra from which the hull is built are copies of like elements' compounds, so a missing competing phase is likelier than usual.", "Few compounds of Pa have been made, so a missing competing phase is likelier than usual."], "structure": {"cell": {"a": 4.505, "c": 4.365}, "sites": [["Ra", "1a", 0, 0, 0], ["Pa", "1d", 0.5, 0.5, 0.5], ["O", "2e", 0, 0.5, 0.5], ["N", "1c", 0.5, 0.5, 0]], "relaxed_in": "r²SCAN", "starting_structure": "a guess, made by putting other elements into a known structure and scaling its cell"}, "values": {"band_gap_eV": 3.33, "gap_type": "indirect", "valence_top_at": "Γ", "conduction_bottom_at": "A", "least_direct_gap_eV": 3.46, "least_direct_gap_at": "Γ", "band_gap_with_spin_orbit_eV": 3.03, "least_direct_gap_with_spin_orbit_eV": 3.15}, "ground_state": {"method": "r²SCAN", "program": "dft", "energy_above_hull_meV_per_atom": 0, "band_gap_eV": 2.08, "band_gap_with_spin_orbit_eV": 1.71, "magnetic_order": "none"}, "run_times": {"this_property": ["HSE06 single point with band energies, 2 runs (5 atoms): 13 s (36 k-points, bands at 1 k-point) and 65 s (108 k-points, bands at 3 k-points) on 16 vCPUs (Intel Xeon).", "HSE06+SOC single point with band energies (5 atoms, 36 k-points, bands at 1 k-point): 3.7 min on 16 vCPUs (Intel Xeon).", "Together these used 80 vCPU-minutes."]}}